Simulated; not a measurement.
{"formula": "WO2Cl2", "space_group": "Pmc2_1", "property": "effective masses", "method": {"name": "r²SCAN+rVV10 without spin–orbit coupling or phonons, as the bare bands' conductivity masses, averaged over each edge's carriers at 300 K", "program": "The DFT code and BoltzTraP2 26.3.1", "known_error": "In our tests against HSE06 with spin–orbit coupling, r²SCAN's mean masses were 8% off for the electrons of 12 semiconductors and 13% off for the holes of nine, which were mostly too light."}, "notes": ["The layers lie in the bc plane.", "A carrier's mass is the harmonic mean over directions.", "The distance to the next band is the least at one k-point, among the states within 0.1 eV of the edge.", "Spin–orbit coupling on its heavy atoms can change the masses markedly.", "Values are capped at 50 mₑ. A heavier mass is only rough, and the interpolation's noise can make it far too light.", "Coordinates of k are in the reciprocal axes of the conventional cell.", "The remaining notes are on the crystal's structure and ground state.", "The gap in r²SCAN+rVV10 is typically 20 to 30% too narrow, by our tests."], "caution": "Some of these results are doubtful; see the notes after them.", "structure": {"cell": {"a": 7.978, "b": 3.865, "c": 7.623}, "sites": [["W", "2a", 0, 0.0554, 0], ["O", "2a", 0, 0.0071, 0.2308], ["O", "2a", 0, 0.4925, 0.483], ["Cl", "4c", 0.2838, 0.0165, 0.4664]], "relaxed_in": "r²SCAN+rVV10", "starting_structure": "a calculated one from the Materials Project"}, "values": {"electron_mass_mₑ": 0.75, "electron_masses_by_direction_mₑ": {"along c": 0.36, "along b": 0.83, "along a": "over 50"}, "electron_mass_within_layers_mₑ": 0.5, "electron_density_of_states_mass_mₑ": 1.9, "effective_density_of_conduction_states_at_300_K_per_cm3": 6.8e+19, "conduction_bottom_at": "Γ", "distance_to_the_next_conduction_band_eV": 0.19, "hole_mass_mₑ": 2.4, "hole_masses_by_direction_mₑ": {"along c": 1.3, "along a": 2.6, "along b": 8.8}, "hole_mass_within_layers_mₑ": 2.3, "hole_density_of_states_mass_mₑ": 4.2, "effective_density_of_valence_states_at_300_K_per_cm3": 2.2e+20, "valence_top_at": "zone-boundary point k = (0.5, 0.5, 0)", "distance_to_the_next_valence_band_eV": 0.0}, "ground_state": {"method": "r²SCAN+rVV10", "program": "dft", "energy_above_hull_meV_per_atom": 17, "magnetic_order": "none"}, "notes_on_the_results": {"notes": ["Electrons, whose edge lies at Γ: 0.36 mₑ along c, 0.83 along b and 740 along a, with a harmonic mean of 0.75. Within the layers the mass runs from 0.36 mₑ along c to 0.83 along b, with a harmonic mean of 0.50. Their density-of-states mass, with all bands and valleys, is 1.95 mₑ. At the edge's own wavevector, the next band lies 0.47 eV higher. Among the states within 0.1 eV of the edge, that vertical distance falls to about 0.19 eV.", "With spin–orbit coupling the conduction bottom is at a point near k = (0.5, 0.04, 0), so the electrons' masses may differ from these.", "The remaining notes are on the crystal's structure and ground state.", "The crystal lies 17 meV per atom above another structure of this formula, one from our own calculations in space group Cc."]}, "run_times": {"this_property": ["r²SCAN+rVV10 single point with band energies (10 atoms, 40 k-points, bands at 52 k-points): 21 s on 4 vCPUs (AMD EPYC).", "r²SCAN+rVV10 single point with band energies, 5 runs (10 atoms, 40 k-points): from 11 s (bands at 256 k-points) to 14 s (bands at 320 k-points) on 16 vCPUs (AMD EPYC), summing to 63 s.", "BoltzTraP2, band interpolation and Boltzmann transport (10 atoms, 10 bands, 796 irreducible k-points): 36 s on 4 vCPUs (AMD EPYC).", "Together these used 21 vCPU-minutes."]}}